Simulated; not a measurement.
{"formula": "B2SeS2", "space_group": "I4_1md", "property": "Raman spectrum", "method": {"name": "harmonic modes at Γ, from force constants, Born charges and Raman tensors by perturbation theory in r²SCAN, with Placzek's formula for a powder's areas at 532 nm and 300 K, off resonance", "program": "The DFT code, with our own scripts for the modes, their symmetries and their areas", "known_error": "In our tests on 40 insulators, half of 110 measured Raman lines were met within 1.4%, and nine in ten within 7%; the line of largest area was the one that is measured strongest in 8 of 10 crystals (whose spectra we took from memory), and no efficiency was set against a measured one."}, "notes": ["Strongest means of largest area. Widths aren't calculated, and a narrow line may stand taller.", "Only a few kinds of bond are examined in naming a mode's motion, so it may also stretch others.", "Stability away from Γ wasn't calculated.", "The remaining notes are on the crystal's structure and ground state.", "The gap in r²SCAN is typically 20 to 30% too narrow, by our tests."], "caution": "Some of these results are doubtful; see the notes after them.", "structure": {"cell": {"a": 6.008, "c": 8.811}, "sites": [["B", "8b", 0, 0.2235, 0], ["Se", "4a", 0, 0, 0.6168], ["S", "8b", 0, 0.2641, 0.2163]], "relaxed_in": "r²SCAN", "starting_structure": "a calculated one from the Alexandria database"}, "values": {"lines_allowed_by_symmetry": 18, "strongest_line_cm-1": 414, "strongest_line_percent_of_area": 34, "strongest_line_efficiency_1e-9_per_cm_per_sr": 600, "total_efficiency_1e-9_per_cm_per_sr": 1800, "lines": [{"frequency_cm-1": 110, "symmetry": "E", "area_percent_of_strongest": "<1", "kinetic_energy_and_motion": "Se 86%"}, {"frequency_cm-1": 166, "symmetry": "B1", "area_percent_of_strongest": 4, "kinetic_energy_and_motion": "Se 93%"}, {"frequency_cm-1": 190, "symmetry": "E", "area_percent_of_strongest": 7, "kinetic_energy_and_motion": "Se 43%, S 42%, B 16%"}, {"frequency_cm-1": 192, "symmetry": "B2", "area_percent_of_strongest": 27, "kinetic_energy_and_motion": "S 85%"}, {"frequency_cm-1": 230, "symmetry": "E", "area_percent_of_strongest": 2, "kinetic_energy_and_motion": "S 90%"}, {"frequency_cm-1": 260, "symmetry": "A1", "area_percent_of_strongest": 34, "kinetic_energy_and_motion": "Se 49%, S 44%"}, {"frequency_cm-1": 361, "symmetry": "E", "area_percent_of_strongest": 26, "kinetic_energy_and_motion": "S 74%, Se 19%"}, {"frequency_cm-1": 377, "symmetry": "B1", "area_percent_of_strongest": 1, "kinetic_energy_and_motion": "S 95%"}, {"frequency_cm-1": 414, "symmetry": "A1", "area_percent_of_strongest": 100, "kinetic_energy_and_motion": "S 91%"}, {"frequency_cm-1": 492, "symmetry": "B1", "area_percent_of_strongest": 4, "kinetic_energy_and_motion": "S 94%"}, {"frequency_cm-1": 559, "symmetry": "B2", "area_percent_of_strongest": 69, "kinetic_energy_and_motion": "B 85%; stretches B–S"}, {"frequency_cm-1": 574, "symmetry": "E", "area_percent_of_strongest": 4, "kinetic_energy_and_motion": "B 82%, S 16%; stretches B–S"}, {"frequency_cm-1": 596, "symmetry": "E", "area_percent_of_strongest": 6, "kinetic_energy_and_motion": "B 81%, S 17%; stretches B–S"}, {"frequency_cm-1": 640, "symmetry": "A1", "area_percent_of_strongest": 10, "kinetic_energy_and_motion": "B 84%, S 16%; stretches B–S"}, {"frequency_cm-1": 693, "symmetry": "B1", "area_percent_of_strongest": "<1", "kinetic_energy_and_motion": "B 92%; stretches B–Se and B–S"}, {"frequency_cm-1": 724, "symmetry": "E", "area_percent_of_strongest": 2, "kinetic_energy_and_motion": "B 88%; stretches B–S"}, {"frequency_cm-1": 748, "symmetry": "B1", "area_percent_of_strongest": "<1", "kinetic_energy_and_motion": "B 98%; stretches B–S"}, {"frequency_cm-1": 822, "symmetry": "A1", "area_percent_of_strongest": "<1", "kinetic_energy_and_motion": "B 89%; stretches B–Se and B–S"}], "optical_modes_by_where_symmetry_allows_them": {"Raman": "5B1 + 2B2", "Raman and infrared": "4A1 + 7E", "neither Raman nor infrared": "2A2"}, "mean_electronic_permittivity": 6.17}, "ground_state": {"method": "r²SCAN", "program": "dft", "energy_above_hull_meV_per_atom": 59, "magnetic_order": "none"}, "notes_on_the_results": {"notes": ["The line at 559 cm⁻¹ is 69% as strong as the strongest, so the calculation's error could make them change places.", "In the vibration at 414 cm⁻¹, with the largest move of an atom taken as 0.1 Å, the first-order changes of length include +0.02 to +0.03 Å for B–S (1.92 to 1.97 Å long, and changing most at 1.97) and +0.05 Å for B–Se (2.03 Å long).", "With a least direct gap of only 2.39 eV in r²SCAN, the Raman strengths are rough, and in our test a gap of 1.2 eV gave ZnO the wrong strongest line. They grow fast as a gap narrows, so any error in the gap shows in them, and a laser of 2.33 eV that is near the real gap, or above it, gives other strengths, by resonance.", "Polar modes are given at their transverse frequencies, with only the Raman area that is scattered within about 15 cm⁻¹ of those. Their longitudinal and oblique waves scatter at other frequencies, up to 828 cm⁻¹, and are left out of the lines, the total and the shares."]}, "run_times": {"this_property": ["r²SCAN DFPT Γ-point phonons, permittivity and Born charges with their ground state (10 atoms, 5×5×5 k-mesh, further k-points of its own for the field's response): 23 s on 16 vCPUs (AMD EPYC).", "r²SCAN DFPT Raman tensors and χ⁽²⁾ with their ground state (10 atoms, 4×4×4 k-mesh, 6×6×6 k-mesh for the density and further k-points of its own for the field's response): 38 s on 16 vCPUs (AMD EPYC).", "Together these used 16 vCPU-minutes."]}}